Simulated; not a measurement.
{"formula": "Sc2SnS", "space_group": "R3m", "property": "Bader charges", "method": {"name": "r²SCAN, with Bader's analysis of the density", "program": "our DFT code", "known_error": "In our tests on over 100 crystals, our DFT code's and VASP's mean charges of an element differed by 0.01 e in the median, and by about 0.3 e at most, in perchlorates, where our DFT code's match a calculation with all the electrons."}, "notes": ["Sites are numbered by element in the order of the structure's list, and are given only where an element's atoms differ by 0.05 e or more.", "A Bader charge is not an oxidation state: in a salt it's usually smaller, and in an alloy it also counts how the atoms share the space.", "Our own script averages the atoms' charges, and gives any maximum of the density on a bond between two like atoms of a non-metal or metalloid to those atoms.", "Electrons between the atoms, as in an electride, count as an atom's unless the density has a maximum there.", "The values leave out spin–orbit coupling."], "structure": {"cell": {"a": 3.559, "c": 22.667}, "sites": [["Sc", "3a", 0, 0, 0], ["Sc", "3a", 0, 0, 0.201], ["Sn", "3a", 0, 0, 0.433], ["S", "3a", 0, 0, 0.6015]], "relaxed_in": "r²SCAN", "starting_structure": "a calculated one from the Alexandria database"}, "values": {"mean_charges_e": {"Sc": 1.47, "Sn": -1.22, "S": -1.72}, "charges_of_unlike_sites_e": {"Sc1": 1.51, "Sc2": 1.43}, "mean_basin_volumes_Å3": {"Sc": 12.3, "Sn": 34.2, "S": 24.1}}, "ground_state": {"method": "r²SCAN", "program": "our DFT code", "energy_above_hull_meV_per_atom": 79, "magnetic_order": "none"}, "run_times": {"this_property": ["Our DFT code, r²SCAN single point with Bader charges (4 atoms, 2,700 k-points): 31 s on 4 vCPUs (AMD EPYC)."]}}